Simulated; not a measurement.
{"formula": "GeRuSe", "space_group": "Pmn2_1", "property": "elastic stiffness", "method": {"name": "r²SCAN, from the stresses under strains of about 1% with the atoms relaxed, at 0 K", "program": "dft", "known_error": "In our tests of r²SCAN on semiconductors and insulators without moments, the bulk modulus was typically 6% from the measured one (167 crystals), and the shear modulus 4%, mostly too high (57)."}, "notes": ["The constants are the independent ones, in Voigt's notation, with x along a and y in the plane of a and b.", "The first three moduli are a polycrystal's, as Hill's means of Reuss's and Voigt's bounds, and they give the sound speeds and the Debye temperature. The hydrostatic bulk modulus is a single crystal's, in the limit of zero pressure. The minimum conductivity is Cahill's estimate of what vibrations alone would carry in the same solid fully disordered, at high temperature, and isn't the crystal's.", "An elastically stable crystal can still have unstable vibrations."], "structure": {"cell": {"a": 3.025, "b": 5.504, "c": 6.245}, "sites": [["Ge", "2a", 0, 0.0681, 0], ["Ru", "2a", 0, 0.2595, 0.348], ["Se", "2a", 0, 0.4218, 0.728]], "relaxed_in": "r²SCAN", "starting_structure": "a calculated one from the Alexandria database"}, "values": {"bulk_modulus_GPa": 138, "shear_modulus_GPa": 97.3, "young_modulus_GPa": 237, "poisson_ratio": 0.22, "elastically_stable": true, "elastic_constants_GPa": {"C11": 235, "C12": 88.4, "C13": 38.2, "C22": 271, "C23": 93.0, "C33": 315, "C44": 125, "C55": 65.9, "C66": 112}, "density_g_per_cm3": 8.07, "hydrostatic_bulk_modulus_GPa": 137, "bulk_modulus_bounds_GPa": [137, 140], "shear_modulus_bounds_GPa": [94.0, 101], "universal_anisotropy_index": 0.38, "bulk_over_shear_modulus": 1.42, "young_moduli_along_x_y_z_GPa": [206, 218, 283], "linear_compressibilities_along_x_y_z_per_TPa": [3.18, 1.89, 2.23], "longitudinal_sound_speed_km_per_s": 5.77, "transverse_sound_speed_km_per_s": 3.47, "mean_sound_speed_km_per_s": 3.84, "debye_temperature_K": 442, "minimum_lattice_thermal_conductivity_W_per_m_K": 1.1}, "ground_state": {"method": "r²SCAN", "program": "dft", "energy_above_hull_meV_per_atom": 34, "magnetic_order": "none"}, "notes_on_the_results": {"notes": ["The remaining notes are on the crystal's structure and ground state.", "At its size, the gap in r²SCAN is typically 20 to 40% too narrow, by our tests, and can be under half the real one."]}, "run_times": {"this_property": ["r²SCAN relaxation in a fixed cell for the elastic constants, 7 runs (6 atoms, 500 k-points): from 12 s (3 steps) to 28 s (5 steps) on 16 vCPUs (AMD EPYC), summing to 2.6 min."]}}